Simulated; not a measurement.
{"formula": "Cr3Ir", "space_group": "Pm-3n", "property": "optical response and colour of a metal", "method": {"name": "r²SCAN", "program": "dft", "known_error": "In our tests on 21 metals, its reflectance near 633 nm missed the measured one by 4 percentage points in the median, but by 19 to 28 in copper, TiN and AuAl₂, and in an earlier test by 38 in VN."}, "notes": ["The spectrum is that of independent particles, without local fields or spin–orbit coupling. The free electrons' damping isn't calculated, but taken as 0.1 eV. The transitions between bands are smeared by 0.1 eV, and their lifetimes, which would smooth peaks and dips, are left out.", "A reflectance is a flat surface's at normal incidence, and the colour is that of its mirror reflection in daylight. They and ε are means over polarisations. The film is free-standing and has that mean ε, and the sunlight is AM1.5G. The sphere is far smaller than the wavelength, and a value for a range is a mean over photon energy.", "These are the figures of the magnetic order that is given, and can change much with that order. The plasma energy and colour can be far off if the moments are false. Its magnetic order, with its orbitals, has less symmetry than the structure, and so adds to any difference between polarisations. Domains, or warmth, would average that part out.", "The lowest plasmon is taken as the first energy at which ε₁ rises through zero with an ε₂ under 2, or under 5 if that zero is sharp. The strongest peak of energy loss can lie far higher. Over 8 eV ε₁ often grazes zero, so the plasmon can be many eV wide, and another zero could have counted. Its energy hasn't been tested against measurement.", "The remaining notes are on the crystal's structure and ground state.", "A real form can lie above another if it is made at high pressure or temperature. DFT can also misrank two forms, as r²SCAN puts rutile above anatase, and hcp Co above bcc.", "r²SCAN puts the magnetic metals Cr, Fe and Co too low in energy beside many of their compounds, so one that has been made can seem unstable, most of all where that element is among its competing phases.", "r²SCAN can give a metal moments that are too large, or that the real one lacks, and can choose the wrong order."], "caution": "The crystal's structure or ground state is in some doubt; see the notes after the results.", "values": {"unscreened_plasma_energy_of_free_electrons_eV": 2.59, "lowest_plasmon_eV": 10.55, "interband_onset_eV": null, "reflectance_percent": {"450 nm": 59, "550 nm": 61, "633 nm": 59, "650 nm": 60}, "permittivity_at_633_nm": {"ε1": 7.1, "ε2": 34}, "interband_ε2": {"0.5 eV": 82, "0.75 eV": 52, "1 eV": 53, "1.25 eV": 39, "1.5 eV": 41, "2 eV": 34, "3 eV": 26, "5 eV": 12}, "colour_CIELAB": {"L*": 82, "a*": -1, "b*": 1, "C*": 2}, "sunlight_absorbed_by_an_opaque_piece_percent": 38, "daylight_through_a_10_nm_film_percent": 12, "width_of_hyperbolic_range_eV": null, "absorption_of_a_small_sphere_in_water_um2_per_um3": {"400 to 700 nm": 8.5, "700 to 1350 nm": 3.1}, "mean_interband_ε2_from_800_to_2500_nm": 50}, "structure": {"cell": {"a": 4.716}, "sites": [["Cr", "6c", 0.25, 0, 0.5], ["Ir", "2a", 0, 0, 0]], "relaxed_in": "r²SCAN", "starting_structure": "a measured one from the Crystallography Open Database"}, "ground_state": {"method": "r²SCAN", "program": "dft", "energy_above_hull_meV_per_atom": 89, "magnetic_order": "antiferromagnetic"}, "notes_on_the_results": {"notes": ["The free electrons' plasma energy is 2.59 eV (2.8 at 55° from a, 2.5 at 35° from c and 2.5 at 43° from a). The mean ε₁ first rises through zero at 0.38 eV, but with an ε₂ of 116 that is too damped to count as a plasmon. The lowest zero that is sharp, or has little loss, is the plasmon at 10.55 eV.", "The mean ε₂ of the transitions between bands is already over 1 at 0.3 eV, the lowest energy that is looked at, so no onset is given. A clear window, in which it stays under 1 just above the plasmon, is looked for only where the plasmon lies under 5 eV.", "The absorption of a small sphere of it in water has no strong, clear peak between 0.5 and 5 eV, but rises to 39 μm² per μm³ by 5 eV. The sphere's plasmon needs ε₁ near −3.5 and a small ε₂.", "From 2.32 eV to 2.92 eV, ε₁ is negative for one polarisation and positive for another, and that is the widest of several such stretches. But to count as hyperbolic it has to be larger in size than ε₂ in both, and no such range is 0.05 eV wide. Within that stretch it comes nearest at 2.40 eV, where ε is −2.3 + 36i at 55° from a and 1.9 + 30i at 37° from b.", "The order of its spins splits polarisations that the structure makes alike, so its contrast between polarisations and any hyperbolic range may owe something to that order, and aren't given as values.", "The remaining notes are on the crystal's structure and ground state.", "Another structure of this formula, one built by analogy with a form of Mn₃Ir, in space group Cmcm, lies 7 meV per atom below the crystal.", "In its magnetic order, a distortion strains the crystal by up to 1.2%, which is averaged out in the structure that is given."]}, "run_times": {"this_property": ["r²SCAN single point with independent-particle optics (8 atoms, 864 k-points, 74 empty bands, spin-polarised): 28 min on 16 vCPUs (AMD EPYC)."]}}